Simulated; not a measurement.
{"property": "capture of carriers at a defect's level", "host": "Hf₀.₅Zr₀.₅O₂ in hafnia's polar orthorhombic form, with Hf and Zr in alternate (001) planes", "formula": "HfZrO4", "space_group": "Pc", "defect": "La on a site of Hf next to W on a site of Hf", "symbol": "La_Hf–W_Hf", "level": "(-2/-3)", "series": ["Capture at the levels of La_Hf–W_Hf in Hf₀.₅Zr₀.₅O₂ in hafnia's polar orthorhombic form, with Hf and Zr in alternate (001) planes", "Capture at the (-2/-3) level of La_Hf in Hf₀.₅Zr₀.₅O₂ in hafnia's polar orthorhombic form, with Hf and Zr in alternate (001) planes, alone and with a neighbouring defect", "Capture at the (-2/-3) level of W_Hf in Hf₀.₅Zr₀.₅O₂ in hafnia's polar orthorhombic form, with Hf and Zr in alternate (001) planes, alone and with a neighbouring defect"], "method": "Every value is calculated by DFT, and not measured, in our plane-wave PAW DFT code. Each is under its method's name: the screened hybrid HSE06; DD-r²SCAN, which is r²SCAN with a share of 1/ε∞ = 0.205 of unscreened exact exchange; the middle-range hybrid HISS; or plain r²SCAN, whose gap is too narrow. The cell has 144 sites, on r²SCAN's lattice, with one mean-value k-point and smooth cutoffs centred on 510 eV (HSE06 and HISS) and 540 eV (DD-r²SCAN and r²SCAN). Each charge's start came from a search of many sites, shapes and spins in r²SCAN and HSE06, on an earlier build. HSE06 relaxed those starts. To find two states that a downhill path joins, one charge's structure is then given the other charge and relaxed. Each method relaxed both states at those spins, and followed each along the line through the minima, with closed shells kept unpolarised. Lower electronic states were searched for at both minima's structures, and not at the other points. The points take a looser SCF tolerance than the default, which moved a test's energy by under 0.2 meV. Where the carrier leaves its orbital on the defect, the difference of the two curves is extended as a straight line. Levels have Kumagai and Oba's correction (Phys. Rev. B 89, 195205), and count from that method's own band edges. The ions beyond the cell are added, as a second vibration that a point charge displaces, to the relaxation energies, Huang–Rhys factors, light, barriers and cross-sections. Cross-sections follow Alkauskas, Yan and Van de Walle (Phys. Rev. B 90, 075202), on each method's anharmonic curves. All take HSE06's electron–phonon coupling with the bands within 26 meV of the edge, uncorrected for the cell's charge, and a point charge's Sommerfeld factor at HSE06's harmonic mean mass. That analysis is by our own code. There is no spin–orbit coupling, dispersion term, vibrational entropy or narrowing of the gap by vibrations.", "lab_check": {"result": "This kind missed most of the marks that were set before it was compared with measurements. Only its levels passed. The figures are HSE06's, mostly for Si, Ge and GaN, and no gate oxide or silicon nitride was checked.", "levels": "Passed in HSE06 and DD-r²SCAN, and missed in the other two. 55 of 57 were found, and missed by 0.13 eV on average (10% of the gap), and by up to 0.67. DD-r²SCAN's missed by 0.13, HISS's by 0.18 and r²SCAN's by 0.28. Differences within a host missed by 0.14 eV, which is 90% of their mean size, though those over 0.2 eV had the right sign in 93% of pairs. The only three in oxides (Ga₂O₃ and ZnO) were all about 0.4 eV too shallow (34 to 71% of their depth). HSE06's gaps of GaN and AlN are 8% too narrow, and the other hybrids' 5 to 16% too wide. Oxides' gaps may be further off.", "relaxation_energies": "Missed. 20 were too large by 0.17 eV on average (53% of the measured mean), as an offset and not a factor, and the other hybrids' were larger still. In GaN about 0.07 eV of that comes from how the measured ones are defined. Changes within a host were good to 28%, and those over 0.1 eV had the right sign in 96% of pairs. Ten phonon energies were 37% too low, largely as they leave out the ions beyond the cell.", "light": "Missed. All 16 energies were too low, by 0.45 eV on average (17%; DD-r²SCAN's missed by 12% and HISS's by 11%) and by up to 1.3 in ZnO, though changes over 0.2 eV within a host all had the right sign. Ten widths in GaN were within 11% on average, but their order was unreliable.", "cross_sections": "Missed badly. 30 of 44 got a value. The 16 that release under three times their relaxation energy were off by a median factor of 10, and by up to 10⁵. The other 14 were off by a median factor of about 6,000, and by up to 10¹⁰ or more, nearly all too low, as were all 7 at attractive centres.", "barriers": "Missed. The cross-sections' own had a value for only 11, which missed by 0.02 eV on average, or as much as their size. Of the 16 classical barriers on the curves, 8 were under 0.1 eV, and the rest were 0.12 to 2.3 eV. So a high barrier or a small cross-section here doesn't show that the real capture is slow."}, "known_error": "A random sample, of 69 levels of 25 defects, was repeated in HSE06 in a cell about twice as large, at one k-point. In gaps over 2 eV the levels moved by 0.3% of the gap on average, the relaxation energies by 1.5% of their mean and the barriers by 5% of theirs. In narrower gaps those were 1.3%, 7% and 27%, the last mostly in a few cases. Cross-sections typically moved under twofold, but at worst by over 10⁵ (in Ge). By the later, fuller set of those repeats, about one in nine distances between the minima, and one in seven Huang–Rhys factors, moved by 10% or more. Searching 26 crossings in all coordinates changed their barriers by about 20% of their mean, and lowered 5 by over 0.1 eV. In a small cell, VASP's HSE06 repeated 172 sums of the two relaxation energies to 0.3% of their mean in the wider gaps, and to 0.5% in the narrower. In one more it ended in another electronic state, and was 55% higher. A barrier that rests on an extended curve is rough. Searching 61 defects again, with three times the random moves, found a lower state at 7 of their 183 stable charges (4%).", "definitions": "Q is the mass-weighted distance along the straight line from the higher charge's minimum (x = 0) to the lower's (x = 1). A charge's relaxation energy is its energy at the other's structure above its own minimum. Its phonon energy is from the cell's curvature along Q about that minimum, and its Huang–Rhys factor counts the phonons in its relaxation. A barrier on the curves is the least classical energy at which the two states meet, with the carrier at its band's edge. Tunnelling or a crossing off the line can make a real activation energy far lower, and a repulsive centre's field adds to it. Marcus's is (released − λ)²/4λ, for the mean relaxation energy λ, where the two are within twofold. A capture is inverted if it releases more than the final charge's relaxation energy. Light's energies are vertical ones, between the level and that band's edge. They're given where they lie in the gap and both charges keep the carrier on the defect, and don't show that it glows. A width is at half height, for a Gaussian. It takes one vibration along the line for all those in the cell, and so is narrower than they would give wherever soft and stiff ones both take part. A cross-section is for direct capture by many phonons alone, into one final structure, and is the coefficient over √(3kT/m), with the density-of-states mass. It leaves out capture through excited or hydrogen-like states, other vibrations, Auger capture and light, so a real one can be far larger. The carrier is taken to be in its band, though many oxides trap holes by themselves. A host's atom between the sites, with an empty site beside it, has sometimes just swung aside by about 1 Å, with its bonds whole. A small v is a vacancy.", "notes_with_values_in_HSE06_unless_they_name_another_method": ["In this host HSE06 traps a hole with no defect, about 0.35 eV from its band's edge. So a defect binds one only by as much as its level is deeper than that.", "Some of these results are doubtful; see the notes after them."], "band_gap_eV": {"HSE06": 5.62, "DD-r²SCAN": 6.33, "HISS": 6.49, "r²SCAN": 4.47}, "level_above_valence_band_eV": {"HSE06": 5.05, "DD-r²SCAN": 5.48, "HISS": 5.93, "r²SCAN": 4.08}, "distance_between_the_minima_u½Å": {"HSE06": 7.53, "DD-r²SCAN": 7.45, "HISS": 7.45, "r²SCAN": 7.33}, "longest_move_of_an_atom_Å": {"HSE06": 0.47, "DD-r²SCAN": 0.46, "HISS": 0.46, "r²SCAN": 0.45}, "part_of_each_relaxation_energy_from_ions_beyond_the_cell_eV": 0.29, "states": [{"charge": -2, "net_spin_μB": 3, "structure_in_HSE06": "One La lies on a 7-fold site of Hf, with 8 O at 2.22 to 2.98 Å. One W lies 0.33 Å from a 7-fold site of Hf, with 6 O at 2.06 to 2.19 Å. Those two atoms are 3.85 Å apart.", "relaxation_energy_eV": {"HSE06": 1.48, "DD-r²SCAN": 1.51, "HISS": 1.65, "r²SCAN": 1.32}, "phonon_energy_meV": {"HSE06": 20, "DD-r²SCAN": 20, "HISS": 21, "r²SCAN": 18}, "Huang_Rhys_factor": {"HSE06": 64.0, "DD-r²SCAN": 66.0, "HISS": 69.0, "r²SCAN": 60.0}}, {"charge": -3, "net_spin_μB": 2, "structure_in_HSE06": "One La lies on a 7-fold site of Hf, with 8 O at 2.24 to 3.00 Å. One W lies 0.64 Å from a 7-fold site of Hf, with 5 O at 1.97 to 2.23 Å. Those two atoms are 3.41 Å apart. Of the host's other atoms, these have drawn together: O–Hf from 3.44 to 2.83 Å and Hf–O from 3.44 to 2.80 Å.", "relaxation_is_a_rough_one_from_an_extended_curve_in": "HSE06, DD-r²SCAN, HISS and r²SCAN", "relaxation_energy_eV": {"HSE06": 1.14, "DD-r²SCAN": 1.23, "HISS": 1.21, "r²SCAN": 1.33}, "phonon_energy_meV": {"HSE06": 20, "DD-r²SCAN": 20, "HISS": 20, "r²SCAN": 19}, "Huang_Rhys_factor": {"HSE06": 47.0, "DD-r²SCAN": 51.0, "HISS": 49.0, "r²SCAN": 59.0}}], "electron_capture": {"reaction": "La_Hf–W_Hf(-2) + e⁻ → La_Hf–W_Hf(-3)", "centre": "repulsive", "energy_released_eV": {"HSE06": 0.57, "DD-r²SCAN": 0.85, "HISS": 0.56, "r²SCAN": 0.39}, "barrier_rests_on_an_extended_curve_in": "HSE06, DD-r²SCAN, HISS and r²SCAN", "barrier_on_the_curves_eV": {"DD-r²SCAN": 0.07}, "Marcus's_barrier_eV": {"HSE06": 0.11, "DD-r²SCAN": 0.05, "HISS": 0.13, "r²SCAN": 0.17}, "absorbed_light_that_frees_the_carrier_eV": {"HSE06": 2.05, "DD-r²SCAN": 2.36, "HISS": 2.21, "r²SCAN": 1.7}, "direct_multiphonon_cross_section_at_300_K_cm²": {"HSE06": 1.5e-19, "DD-r²SCAN": 5.8e-18, "HISS": 5.7e-20, "r²SCAN": 7.7e-21}, "its_range_among_the_hybrids_in_decades": 2.0, "in_HSE06": {"coupling_eV_per_u½Å": 0.023, "coupling_taken_at": "La_Hf–W_Hf(-3)", "Sommerfeld_factor_at_300_K": 0.0004, "coefficient_at_300_K_cm³_per_s": 1.3e-12, "cross_section_cm²": {"150 K": 3.1e-22, "450 K": 2.1e-18}, "its_activation_energy_near_300_K_eV": 0.19}}, "hole_capture": {"reaction": "La_Hf–W_Hf(-3) + h⁺ → La_Hf–W_Hf(-2)", "centre": "attractive", "energy_released_eV": {"HSE06": 5.05, "DD-r²SCAN": 5.48, "HISS": 5.93, "r²SCAN": 4.08}, "barrier_on_the_curves_eV": {"HSE06": "over 2.5", "DD-r²SCAN": "over 2.5", "HISS": "over 2.5", "r²SCAN": "over 2.5"}, "Marcus's_barrier_eV": {"HSE06": "over 2.5", "DD-r²SCAN": "over 2.5", "HISS": "over 2.5", "r²SCAN": 1.43}, "emitted_light_eV": {"HSE06": 3.57, "DD-r²SCAN": 3.97, "HISS": 4.28, "r²SCAN": 2.76}, "its_width_at_0_K_eV": {"HSE06": 0.46, "DD-r²SCAN": 0.46, "HISS": 0.47, "r²SCAN": 0.45}, "doubts_on_the_cross_section": "In HSE06 the capture releases over three times its relaxation energy, where one vibration gives far too little, and other routes usually take over. An attractive centre often captures much faster through its hydrogen-like states.", "direct_multiphonon_cross_section_at_300_K_cm²": {"HSE06": "under 1e-24", "DD-r²SCAN": "under 1e-24", "HISS": "under 1e-24", "r²SCAN": "under 1e-24"}, "in_HSE06": {"coupling_eV_per_u½Å": 0.018, "coupling_taken_at": "La_Hf–W_Hf(-3)", "Sommerfeld_factor_at_300_K": 27.0}}, "agreement_between_methods": {"the_level_lies": {"in the gap's upper half": "HSE06, DD-r²SCAN, HISS and r²SCAN"}, "the_lower_barrier_on_the_curves_is": {"the electron's": "HSE06, DD-r²SCAN, HISS and r²SCAN"}, "the_electron's_capture_is": {"not inverted": "HSE06, DD-r²SCAN, HISS and r²SCAN"}, "the_hole's_capture_is": {"inverted": "HSE06, DD-r²SCAN, HISS and r²SCAN"}, "range_of_λ_among_the_hybrids_as_percent_of_its_mean": 9}, "atoms_in_HSE06": {"orbital_that_takes_the_carrier": "By Löwdin's projections at x = 0.5 and one k-point, which can make like atoms differ, it has 30% on Zr2 (mostly d), 29% on W1 (mostly d) and 7% on La1 (mostly d), and 5% on the half of the atoms that is furthest from the defect.", "bonds_and_near_distances_that_change_most_Å_from_-2_to_-3": ["O6–W1 2.194 → 2.839", "Hf2–O1 3.275 → 2.801", "O9–Hf3 3.128 → 2.830", "O2–Zr4 3.228 → 3.008", "Hf1–O6 2.234 → 2.117", "O4–W1 2.117 → 2.231"], "columns": "atom | place at x = 0, in Å from the defect's middle | move to x = 1, in Å | moments at x = 0 and 1, in μB | Bader charges likewise", "nearest_atoms": ["La1 | -1.47 -1.24 -0.07 | 0.08 0.05 0.05 | 0.02 0.02 | 2.18 2.12", "W1 | 1.47 1.24 0.07 | -0.16 -0.38 0.22 | 2.18 1.57 | 2.07 1.65", "O1 | 1.71 0.32 1.90 | -0.07 0.23 0.39 | 0.08 0.05 | -1.34 -1.33", "O2 | 0.47 -0.21 -1.01 | -0.08 0.13 -0.17 | 0.08 0.04 | -1.34 -1.32", "O3 | 3.06 0.29 -0.88 | -0.10 0.01 0.02 | 0.07 0.07 | -1.35 -1.36", "O4 | 2.47 2.73 1.20 | -0.04 -0.13 -0.07 | 0.06 0.03 | -1.37 -1.37", "O5 | -0.16 2.28 1.10 | -0.06 -0.13 0.03 | 0.05 0.05 | -1.37 -1.37", "O6 | 2.27 2.67 -1.39 | 0.13 0.12 -0.09 | 0.05 0.01 | -1.38 -1.37", "O7 | -2.44 0.52 -1.00 | 0.00 -0.01 -0.01 | 0.00 0.00 | -1.36 -1.36", "O8 | -2.92 -2.50 1.26 | 0.01 0.02 -0.02 | 0.00 0.00 | -1.37 -1.37", "O9 | -0.86 -0.39 2.06 | -0.13 -0.10 0.22 | 0.01 0.01 | -1.35 -1.36", "O10 | -0.27 -2.84 -1.43 | 0.01 0.04 -0.01 | 0.00 0.00 | -1.39 -1.39", "O11 | -0.12 -2.82 1.25 | -0.03 -0.05 -0.01 | 0.00 -0.01 | -1.38 -1.39", "O12 | -3.12 -2.49 -1.44 | 0.03 0.03 0.00 | 0.00 0.00 | -1.38 -1.38", "Zr1 | 3.51 1.30 2.45 | 0.03 0.05 0.04 | 0.08 0.06 | 2.69 2.68", "Hf1 | 3.85 3.65 -0.14 | -0.02 -0.02 -0.01 | 0.02 0.01 | 2.77 2.77", "Zr2 | 0.87 -1.42 2.51 | 0.01 0.07 -0.06 | 0.04 -0.06 | 2.70 2.50", "Zr3 | 0.90 -1.32 -2.63 | 0.00 -0.01 -0.07 | 0.04 0.02 | 2.71 2.72", "Zr4 | -1.77 1.36 -2.71 | 0.02 0.00 0.00 | 0.01 0.00 | 2.71 2.71", "Hf2 | 1.22 1.32 4.98 | 0.03 0.01 -0.03 | 0.00 0.00 | 2.77 2.76", "Hf3 | -1.44 -1.37 4.97 | 0.03 0.01 -0.04 | 0.00 0.00 | 2.77 2.77"]}, "curves_in_HSE06": {"columns": "x | Q in u½Å | the cell's energy in eV above its own minimum, of La_Hf–W_Hf(-2) | of La_Hf–W_Hf(-3). Brackets mark a point that the curve leaves out, as one charge's electrons are changing their state there or before it, and a dash one that wasn't obtained.", "points": ["-0.70 | -5.30 | 2.655 | –", "-0.55 | -4.18 | 1.439 | (2.200)", "-0.39 | -2.95 | 0.616 | (1.384)", "-0.31 | -2.31 | 0.347 | (1.115)", "0.00 | 0.00 | 0.000 | (0.720)", "0.25 | 1.88 | 0.113 | 0.642", "0.50 | 3.76 | 0.330 | 0.421", "0.75 | 5.65 | 0.652 | 0.137", "1.00 | 7.53 | 1.194 | 0.000", "1.27 | 9.53 | 2.124 | 0.212", "1.44 | 10.84 | 2.968 | 0.620", "1.64 | 12.38 | 4.225 | 1.419", "1.85 | 13.92 | 5.814 | 2.620"]}, "host_crystal": {"primitive_cell_Å": ["0.0000 5.0511 0.0000", "-0.0077 0.0000 5.0781", "5.2654 0.0000 -0.0080"], "supercell_matrix": [[-2, 1, -1], [1, -2, -1], [-1, -2, 1]], "nearest_image_Å": 12.5, "means_over_directions_in_r²SCAN": {"optical_permittivity": 4.88, "static_permittivity": 23.6, "mean_longitudinal_optical_phonon_meV": 83}, "masses_of_one_band_and_valley_in_HSE06": {"electron": {"density_of_states": 1.8, "harmonic_mean": 1.8}, "hole": {"density_of_states": 2.5, "harmonic_mean": 1.7}}}, "notes_on_the_results": {"notes_with_values_in_HSE06_unless_they_name_another_method": ["La_Hf–W_Hf(-3) is never the lowest charge (a negative U), by at least 0.01 eV: -2 and -4 are equal at 5.04 eV from the valence band's edge."]}, "run_times": ["HSE06 relaxation and search for lower electronic states in our DFT code, 3 runs (144 atoms): 37 to 47 s each on one H100.", "HSE06 in our DFT code: both charges' relaxations, the points of both curves, and the searches for lower electronic states (144 atoms): 395 s on one H100.", "HSE06 relaxation of the perfect supercell, and band edges in the primitive cell, in our DFT code (144 atoms): 24 s on one H200.", "HSE06 electron–phonon couplings with the band edges in our DFT code (144 atoms): 197 s on one H100.", "DD-r²SCAN in our DFT code: both charges' relaxations, the points of both curves, and the searches for lower electronic states (144 atoms): 451 s on one H100.", "DD-r²SCAN relaxation of the perfect supercell, and band edges in the primitive cell, in our DFT code (144 atoms): 24 s on one H200.", "HISS in our DFT code: both charges' relaxations, the points of both curves, and the searches for lower electronic states (144 atoms): 414 s on one H100.", "HISS relaxation of the perfect supercell, and band edges in the primitive cell, in our DFT code (144 atoms): 34 s on one H200.", "r²SCAN in our DFT code: both charges' relaxations, the points of both curves, and the searches for lower electronic states (144 atoms): 1,510 s on 32 vCPUs (Intel Xeon 6975P-C).", "r²SCAN relaxation of the perfect supercell, and band edges in the primitive cell, in our DFT code (144 atoms): 17 s on 32 vCPUs (AMD EPYC)."]}